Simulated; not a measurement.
{"formula": "K2AuP", "space_group": "Cmcm", "property": "point defect", "of": {"defect": "Au on K's site"}, "method": {"name": "r²SCAN+rVV10 supercell at one k-point, searched from several starting structures in PBEsol, corrected for its size, and set against HSE06's band edges", "program": "VASP 6.6.1, with our DFT code for the band edges and the permittivity, and pydefect 0.10.1 for the correction"}, "notes": ["Charges from +2 to −2 were calculated, in a supercell of 48 atoms whose images lie 9.7 Å apart. There, at one mean-value k-point, away from Γ, VASP relaxed 17 defect structures with PBEsol, and then, with r²SCAN+rVV10, the best at each charge that the defect held. A relaxation stops, often at its first step in the second functional, once it is predicted to gain under 4 meV more in the first or 8 meV in the second, and that gain is counted. One that runs out of steps may have up to 50 meV left. The size correction (after Kumagai and Oba) uses a static permittivity of 7.5 to 15.5 by axis.", "The remaining notes are on the crystal's structure and ground state.", "The gap in r²SCAN+rVV10 is typically 20 to 30% too narrow, by our tests."], "caution": "Some of these results are doubtful; see the notes after them.", "structure": {"cell": {"a": 9.68, "b": 7.396, "c": 6.086}, "sites": [["K", "8g", 0.1716, 0.3541, 0.25], ["Au", "4a", 0, 0, 0], ["P", "4c", 0, 0.7485, 0.25]], "relaxed_in": "r²SCAN+rVV10", "starting_structure": "a measured one from the Crystallography Open Database"}, "values": {"host_band_gap_eV": 1.49, "stable_charges": [0, -1, -2], "transition_levels": [{"charges": "0/-1", "above_valence_band_eV": 1.35, "below_conduction_band_eV": 0.14}, {"charges": "-1/-2", "above_valence_band_eV": 1.4, "below_conduction_band_eV": 0.09}], "formation_energy_with_fermi_level_at_valence_band_top_eV": {"+1": 0.99, "0": 0.91, "-1": 2.26, "-2": 3.65}, "formation_energy_with_fermi_level_in_mid_gap_eV": 0.91, "growth_for_these_energies": {"favours_the_defect": "most", "chemical_potentials_from_elements_at_0_K_eV": {"Au": -0.42, "K": -0.72}, "in_equilibrium_with": ["solid K₃Au₃P₂ (structure by analogy)"]}, "opposite_growth": {"chemical_potentials_from_elements_at_0_K_eV": {"Au": -0.72, "K": 0.0}, "in_equilibrium_with": ["solid K₅AuP₂ from the Materials Project"], "adds_to_formation_energy_eV": 1.02}, "unpaired_electrons": {"0": 0, "-1": 1, "-2": 0}}, "ground_state": {"method": "r²SCAN+rVV10", "program": "our DFT code", "energy_above_hull_meV_per_atom": 0, "magnetic_order": "none"}, "notes_on_the_results": {"notes": ["Aligned by the mean electrostatic potential, HSE06's valence-band top lies 0.30 eV below r²SCAN+rVV10's, and its conduction-band bottom 0.08 eV above r²SCAN+rVV10's, whose gap is 1.11 eV with the supercell's settings. These values leave out spin–orbit coupling, which narrows the ground state's gap by 0.10 eV. Unless it is said below, a deep level stays put while those edges move, so its depth changes by that edge's shift.", "No positive state was found to be stable in the gap (though the crossing (+1/0) lies only 0.08 eV inside the valence band).", "At a charge of 0, it has 2 P at 2.44 to 2.53 Å, 3 K at 3.02 to 3.45 Å and 2 Au at 3.14 to 3.26 Å, where K had 4 P at 3.27 to 3.55 Å, 5 K at 3.32 to 3.73 Å and 4 Au at 3.45 to 3.69 Å (of which 2 K are now 4.02 to 4.65 Å away, 2 Au are now 3.95 to 4.14 Å away and 2 P are now 4.41 to 4.84 Å away), and lies 1.3 Å off the site. At a charge of −1, with one unpaired electron and 64% of the atoms' spin on one Au and one P, it has 1 P at 2.50 Å, 2 Au at 3.13 Å and 4 K at 3.31 to 3.51 Å, where K had 4 P at 3.27 to 3.55 Å, 5 K at 3.32 to 3.73 Å and 4 Au at 3.45 to 3.69 Å (of which 1 K is now 3.53 Å away, 2 Au are now 4.10 Å away and 3 P are now 4.21 to 4.29 Å away), and lies 1.1 Å off the site, and one K atom has moved 0.9 Å towards the defect's site. At a charge of −2, it has 2 Au at 3.13 Å, 1 P at 3.19 Å and 7 K at 3.31 to 3.53 Å, where K had 4 P at 3.27 to 3.55 Å, 5 K at 3.32 to 3.73 Å and 4 Au at 3.45 to 3.69 Å (of which 2 Au are now 4.17 Å away and 3 P are now 4.00 to 4.25 Å away), and lies 0.9 Å off the site, and one K atom has moved 0.9 Å towards the defect's site.", "Where Au has a partly filled d or f shell, its levels are less sure, since r²SCAN misplaces such a shell. That near the conduction-band bottom, and at so high a charge, (−1/−2) may not lie in the gap at all, given the error of the correction for the cell's size.", "At a charge of +1, where it isn't stable, the last carriers may be the band's own, which only so small a cell holds near the defect. The charge −1 is stable by only 0.02 eV, which is within this method's error, so it may not be stable at all. An electron that might trap itself beside it wasn't sought. Only the nearest neighbours are listed, so longer bonds may be left out."], "on_the_method": {"known_error": "This sort of defect wasn't checked systematically, but donors' levels deeper than 0.1 eV were 0.4 eV from measured ones on average, and anion vacancies' 0.6 eV; formation energies were 0.5 eV off for Schottky and Frenkel pairs, nearly all in halides, and a like calculation of neutral oxygen vacancies was 0.8 eV off."}}, "run_times": {"this_property": ["Our DFT code, r²SCAN single point, 2 runs (8 atoms): 8 s (48 k-points) and 9 s (180 k-points) on 4 vCPUs (AMD EPYC).", "Our DFT code, r²SCAN single point with band energies, 2 runs (8 atoms, 48 k-points): 8 s (bands at 8 k-points) and 9 s (bands at 70 k-points) on 4 vCPUs (AMD EPYC).", "Our DFT code, HSE06 single point with band energies (8 atoms, 105 k-points, bands at 1 k-point): 71 s on 16 vCPUs (AMD EPYC).", "Our DFT code, r²SCAN single point with band energies (8 atoms, 105 k-points, bands at 4 k-points): 8 s on 4 vCPUs (AMD EPYC).", "Our DFT code, r²SCAN DFPT Γ-point phonons, permittivity and Born charges with their ground state (8 atoms, 5×5×5 k-mesh, further k-points of its own for the field's response): 44 s on 16 vCPUs (AMD EPYC).", "pydefect, finite-size charge corrections, 20 runs: 2 to 4 s each on 4 vCPUs (AMD EPYC), summing to 47 s.", "Its runs, timed or not, include those on the perfect crystal, and any on an element, but not those behind its hull of competing phases."]}}